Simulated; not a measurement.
{"formula": "In6WO12", "space_group": "R-3", "property": "point defect", "of": {"defect": "In vacancy"}, "method": {"name": "r²SCAN supercell at one k-point, searched from several starting structures in PBEsol, corrected for its size, and set against HSE06's band edges, with the energies of the states that are stable or nearly so from a larger supercell of 152 atoms", "program": "VASP 6.6.1, with our DFT code for the band edges and the permittivity, and pydefect 0.10.1 for the correction", "known_error": "This sort of defect wasn't checked systematically, but donors' levels deeper than 0.1 eV were 0.4 eV from measured ones on average, and anion vacancies' 0.6 eV; formation energies were 0.5 eV off for Schottky and Frenkel pairs, nearly all in halides, and a like calculation of neutral oxygen vacancies was 0.8 eV off; those tests had no larger supercell."}, "notes": ["Charges from +3 to −3 were calculated, in a supercell of 76 atoms whose images lie 9.5 Å apart. There, at one mean-value k-point, away from Γ, VASP relaxed 68 defect structures with PBEsol, and then, with r²SCAN, the best at each charge that the defect held. A relaxation stops, often at its first step in the second functional, once it is predicted to gain under 4 meV more in the first or 8 meV in the second, and that gain is counted. One that runs out of steps may have up to 50 meV left. The size correction (after Kumagai and Oba) uses a static permittivity of 18 to 45 by axis.", "At a charge of −1 or above, the vacancy's holes can bond the anions around it in many ways. So further starting structures brought those anions together, or moved one towards the empty site. The most promising new structures, if any, were also relaxed in r²SCAN, and count where it finds them clearly lower. A still lower one isn't ruled out.", "The remaining notes are on the crystal's structure and ground state.", "The gap in r²SCAN is typically 20 to 30% too narrow, by our tests."], "caution": "Some of these results are doubtful; see the notes after them.", "structure": {"cell": {"a": 9.517, "c": 8.951}, "sites": [["In", "18f", 0.0331, 0.2492, 0.6442], ["W", "3a", 0, 0, 0], ["O", "18f", 0.0167, 0.1766, 0.8813], ["O", "18f", 0.0193, 0.2186, 0.3945]], "relaxed_in": "r²SCAN", "starting_structure": "a measured one from the Crystallography Open Database"}, "values": {"host_band_gap_eV": 3.7, "stable_charges": null, "transition_levels": [{"charges": "+3/+2", "above_valence_band_eV": 0.58, "below_conduction_band_eV": 3.12}, {"charges": "+2/+1", "above_valence_band_eV": 1.55, "below_conduction_band_eV": 2.15}, {"charges": "+1/0", "above_valence_band_eV": 1.65, "below_conduction_band_eV": 2.04}, {"charges": "0/-1", "above_valence_band_eV": null, "below_conduction_band_eV": null}, {"charges": "-1/-3", "above_valence_band_eV": null, "below_conduction_band_eV": null}], "formation_energy_with_fermi_level_at_valence_band_top_eV": {"+3": 1.15, "+2": 1.73, "+1": 3.28, "0": 4.93, "-1": null, "-3": 10.33}, "formation_energy_with_fermi_level_in_mid_gap_eV": null, "growth_for_these_energies": {"favours_the_defect": "most", "chemical_potentials_from_elements_at_0_K_eV": {"In": -2.98}, "in_equilibrium_with": ["the phases into which the crystal would decompose, in its place", "O₂ gas at 1000 K and 1 bar", "solid In₂O₃ from the Materials Project"]}, "opposite_growth": {"chemical_potentials_from_elements_at_0_K_eV": {"In": -1.09}, "in_equilibrium_with": ["the phases into which the crystal would decompose, in its place", "solid In₂O₃ from the Materials Project", "solid In₂WO₆ (structure by analogy)", "solid W₉O₂₆ (structure by analogy)"], "adds_to_formation_energy_eV": 1.89}, "unpaired_electrons": {"+3": 0, "+2": 1, "+1": 2, "0": 1, "-1": 0, "-3": 0}}, "ground_state": {"method": "r²SCAN", "program": "our DFT code", "energy_above_hull_meV_per_atom": 7, "magnetic_order": "none"}, "notes_on_the_results": {"notes": ["Aligned by the mean electrostatic potential, HSE06's valence-band top lies 0.75 eV below r²SCAN's, and its conduction-band bottom 0.24 eV above r²SCAN's, whose gap is 2.71 eV with the supercell's settings. These values leave out spin–orbit coupling, which hardly changes the ground state's gap. Unless it is said below, a deep level stays put while those edges move, so its depth changes by that edge's shift.", "With r²SCAN, VASP also relaxed the states that are stable or nearly so in a larger supercell, of 152 atoms whose images lie 12.5 Å apart, and corrected them likewise. That changed their energies by +0.28 eV at +3, +0.19 eV at +2, −0.11 eV at +1, −0.19 eV at 0, −0.27 eV at −1, −0.12 eV at −2, +0.08 eV at −2 with the hole trapped and −0.02 eV at −3. The results include those changes, while the structures, the relaxation that follows a capture and any other state's energy are the first cell's. Counting from the valence-band top, the first cell alone gave (+3/+2) at 0.67 eV; (+2/−3) at 1.76 eV. Not all of that is settled. A still larger cell might move (+2/+1) by up to as much again, either way.", "At a charge of −3, its 6 nearest O (at first 2.07 to 2.29 Å away) move by 0.1 to 0.3 Å outwards. At a charge of 0, with one unpaired electron and 87% of the atoms' spin on two O, one O atom nearby moves 1.0 Å, and then has 1 O at 1.35 Å, while 2 other O atoms move 0.5 to 0.9 Å. At a charge of +1, with two unpaired electrons and 88% of the atoms' spin on two O, one O atom nearby moves 1.5 Å towards the site, and then has 1 O at 1.23 Å. At a charge of +2, with one unpaired electron and 87% of the atoms' spin on three O, one O atom nearby moves 2.2 Å, into the empty site, and then has 2 O at 1.37 Å. At a charge of +3, one O atom nearby moves 1.9 Å, and then has 2 O at 1.37 to 1.48 Å, while one other O atom moves 1.9 Å towards the site, and 4 atoms have between them formed 3 O–O bonds of 1.37 to 1.48 Å.", "These energies put the crystal 7 meV per atom above its competing phases of other formulas, which is within the functional's error, so it is taken as level with them, which narrows the chemical potentials' range or fixes them.", "The following capture's numbers are only for information, and aren't settled, since the energy of one of its two charges isn't. At a charge of −1 the defect can capture a hole from the valence-band top, which frees 2.04 eV. The atoms then move, by 4.0 amu^½ Å in mass-weighted distance, and give 1.13 eV to phonons, so the emission peaks at 0.91 eV. Of that relaxation, 0.29 eV is the correction for the cell's size, mostly for the ions' polarisation beyond it. The motion and its forces are only those within the cell. By the forces that set off that motion, the phonons' mean energy is 42 meV, and so the Huang–Rhys factor is 27. That makes the band 0.51 eV wide at half its height in the cold, and 0.63 eV at 300 K. The two states' parabolas cross 0.18 eV up, which is the classical barrier to capture without light. Any error in HSE06's gap passes into these energies. This capture is at the level (0/−1), 2.04 eV above the valence-band top and 1.66 eV below the conduction-band bottom. That isn't among the levels above, since the state at a charge of −1 misses being stable by 0.24 eV where it comes nearest. In that state, its 6 nearest O (at first 2.07 to 2.29 Å away) move by up to 0.3 Å outwards and 0.1 Å inwards, and two O have formed a bond of 1.44 Å.", "The closed shell at a charge of −1 came out unstable beside a stable open one, from whose structure it wasn't started. So a lower form or spin of it may have been missed, and its energy and levels aren't settled. That charge may be the lowest in mid-gap, so the energy there isn't settled. With the Fermi level at the valence-band top, W on In's site and a distant vacancy of W together cost 5.9 eV less, so there this vacancy may turn into such a pair.", "These numbers aren't settled, and are only for information. The charges that came out stable are +3, +2, +1, 0 and −3. With the Fermi level at the valence-band top, the formation energy came out at 6.97 eV at a charge of −1. Counted from the valence-band top, the runs put the level (0/−3) at 1.80 eV. In mid-gap the formation energy came out at 4.79 eV.", "With the Fermi level at the valence-band top, the formation energy is 8.87 eV at a charge of −2. By these runs that charge is never stable.", "O₂ is taken as no richer than at 1000 K and 1 bar, and all else is at 0 K. With the Fermi level less than 0.25 eV below the conduction-band bottom its energy is below zero, so it would form until it had pushed the Fermi level back.", "The level (+3/+2) lies inside r²SCAN's own valence band, and would leave the gap if it moved with that edge to HSE06's. By this method, the last hole at a charge of +3 is bound hardly more deeply, if at all, than one that traps itself in the perfect crystal, which gains 0.78 eV with its self-interaction avoided. So it may belong or pass to the host, and that charge may not be stable. The charge +1 is stable by only 0.05 eV, which is within this method's error, so it may not be stable at all. Each charge's spin was chosen at a k-point that splits degenerate levels, and in PBEsol unless another came close there, so a higher one may be the true one. Only the nearest neighbours are listed, so longer bonds may be left out. In such a compound of W, HSE06's gap may be too wide as well as too narrow, and the levels' depths err with it. The edges' error also passes into the formation energies of charged states, and of those with a shallow or localised carrier."]}, "run_times": {"this_property": ["Our DFT code, r²SCAN single point (19 atoms, 54 k-points): 5 s on 4 vCPUs (Intel Xeon 6975P-C).", "Our DFT code, HSE06 single point with band energies (19 atoms, 54 k-points, bands at 2 k-points): 58 s on 16 vCPUs (AMD EPYC).", "Our DFT code, r²SCAN single point with band energies (19 atoms, 100 k-points, bands at 4 k-points): 14 s on 4 vCPUs (Intel Xeon Platinum 8488C).", "Our DFT code, r²SCAN DFPT Γ-point phonons, permittivity and Born charges with their ground state (19 atoms, 81 k-points, further k-points of its own for the field's response): 52 s on 16 vCPUs (AMD EPYC).", "pydefect, finite-size charge corrections, 94 runs: 2 to 5 s each on 4 vCPUs, summing to 4.1 min.", "Its runs, timed or not, include those on the perfect crystal, and any on an element, but not those behind its hull of competing phases."]}}